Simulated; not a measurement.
{"formula": "NaTbS2", "space_group": "R-3m", "property": "Seebeck coefficient against doping and temperature", "of": {"carriers": "electrons"}, "method": {"name": "Boltzmann equation at a constant relaxation time, on HSE06's bands without spin–orbit coupling, as our own script fitted them to its levels and r²SCAN's", "program": "Our DFT code and BoltzTraP2 26.3.1", "known_error": "In our only tests with gaps over 1 eV in r²SCAN, on three oxides and TiCoSb, whose gaps reach 2.2 eV, it fell short of all 14 measured coefficients, typically by a third. Those tests were with spin–orbit coupling."}, "notes": ["BoltzTraP2 interpolated the bands from 315 k-points that symmetry leaves distinct, and misses further points near the edges by about 1 meV.", "Each mass is that of one parabolic band with as many electrons and the same conductivity or Seebeck coefficient.", "The values without an axis are for grains of all orientations side by side.", "While one sign of carrier conducts, the coefficient depends on how the relaxation time changes with energy, and not on its length. The second set of values has scattering in proportion to the density of states, which in doped crystals missed measurements by more, nearly always falling short, and sometimes had the wrong sign.", "The highest power factor is sought among the dopings of 10¹⁷ to 10²¹ per cm³ that give the coefficient the carriers' own sign, and leave the Fermi level within 0.5 eV of the gap.", "Doping only moves the Fermi level in the static crystal's bands, which is crude at 10²¹ per cm³. Phonon drag and polarons are left out, and whether the crystal can be so doped or so heated isn't calculated.", "The remaining notes are on the crystal's structure and ground state.", "Tb is calculated as trivalent, with its 4f electrons held in the core, so their moment and levels are left out. Its PAW file is pslibrary's, regenerated with an added f projector that was set by agreement with VASP.", "The gap in r²SCAN is usually too narrow, but the 4f levels that are left out, above all Pr's and Tb's, can really lie inside a wide gap, and make the real one narrower still."], "caution": "Some of these results are doubtful; see the notes after them.", "structure": {"cell": {"a": 3.99, "c": 19.867}, "sites": [["Na", "3a", 0, 0, 0], ["Tb", "3b", 0, 0, 0.5], ["S", "6c", 0, 0, 0.2431]], "relaxed_in": "r²SCAN", "starting_structure": "a calculated one from the Materials Project"}, "values": {"net_doping_per_cm3": [1e+18, 1e+19, 1e+20, 1e+21], "seebeck_coefficient_microvolt_per_K": {"300 K": [-527, -331, -150, -41], "600 K": [-619, -421, -229, -80], "900 K": [-674, -476, -281, -114]}, "seebeck_coefficient_with_scattering_by_density_of_states_microvolt_per_K": {"300 K": [-476, -282, -111, -21], "600 K": [-568, -370, -182, -44], "900 K": [-620, -422, -229, -69]}, "seebeck_coefficient_by_axis_microvolt_per_K": {"a": {"300 K": [-528, -332, -150, -42], "600 K": [-620, -423, -231, -83], "900 K": [-677, -479, -285, -120]}, "c": {"300 K": [-525, -328, -147, -36], "600 K": [-613, -415, -223, -69], "900 K": [-662, -464, -269, -95]}}, "conductivity_over_relaxation_time_1e18_per_ohm_m_s": {"300 K": [0.054, 0.54, 5.3, 48], "600 K": [0.052, 0.52, 5.2, 47], "900 K": [0.05, 0.5, 5.0, 46]}, "conductivity_over_relaxation_time_by_axis_1e18_per_ohm_m_s": {"a": {"300 K": [0.06, 0.6, 6.0, 55], "600 K": [0.059, 0.59, 5.8, 54], "900 K": [0.057, 0.57, 5.7, 54]}, "c": {"300 K": [0.042, 0.42, 4.1, 33], "600 K": [0.039, 0.39, 3.8, 32], "900 K": [0.036, 0.36, 3.6, 30]}}, "fermi_level_above_the_conduction_band_bottom_eV": {"300 K": [-0.09, -0.03, 0.05, 0.26], "600 K": [-0.24, -0.12, 0.01, 0.25], "900 K": [-0.41, -0.23, -0.04, 0.23]}, "conductivity_mass_in_electron_masses": {"300 K": [0.52, 0.52, 0.53, 0.59], "600 K": [0.54, 0.54, 0.55, 0.6], "900 K": [0.56, 0.56, 0.57, 0.62]}, "seebeck_mass_in_electron_masses": {"300 K": [1.3, 1.3, 1.3, 1.4], "600 K": [1.3, 1.3, 1.3, 1.4], "900 K": [1.3, 1.3, 1.4, 1.4]}, "highest_power_factor_over_relaxation_time_1e10_W_per_m_K2_s": {"300 K": 12, "600 K": 33, "900 K": 60}, "doping_at_that_power_factor_per_cm3": {"300 K": 1e+20, "600 K": 4e+20, "900 K": 7e+20}, "seebeck_coefficient_at_that_power_factor_microvolt_per_K": {"300 K": -129, "600 K": -134, "900 K": -132}, "gap_of_these_bands_eV": 3.17}, "ground_state": {"method": "r²SCAN", "program": "our DFT code", "energy_above_hull_meV_per_atom": 0, "magnetic_order_without_4f_moments": "none"}, "notes_on_the_results": {"notes": ["The bands are r²SCAN's, corrected by a fit to HSE06's own levels at 58 k-points. Near the edges the fit misses a point that is left out of it by about 1 meV, on average.", "The bands have a gap of 3.17 eV, against a gap of 2.63 eV in r²SCAN. The 4f electrons of Tb are held in the core. That leaves out their moments, which would scatter the carriers, and their levels, which may lie in the gap and trap them.", "Within 0.3 eV of their bottom, the conduction bands have minima at the zone-boundary point k = (0, 0.5, 1) (3 valleys). Here k is in the reciprocal axes of the conventional cell. Valleys with a barrier of under 15 meV between them count as one.", "These bands leave out spin–orbit coupling, which our DFT code can't give with the PAW files that we made to hold 4f in the core. It would change the coefficient wherever it splits or moves a band's edge. In VASP's r²SCAN, the bands have a gap of 2.60 eV with it, and a gap of 2.66 eV without.", "The remaining notes are on the crystal's structure and ground state.", "Learned potentials relaxed some other structures of this formula and put them higher, and DFT didn't calculate them, so one may still be lower."]}, "run_times": {"this_property": ["Our DFT code, r²SCAN single point with band energies, 6 runs (4 atoms, 108 k-points): from 6 s (bands at 10 k-points) to 10 s (bands at 101 k-points) on 4 vCPUs (Intel Xeon), summing to 48 s.", "Gaussian-process model of a hybrid's correction to the bands, 3 runs: 1 to 2 s each on 4 vCPUs (AMD EPYC), summing to 4 s.", "Our DFT code, HSE06 single point with band energies, 2 runs (4 atoms, 64 k-points, light settings): 44 s (bands at 20 k-points) and 60 s (bands at 28 k-points) on 16 vCPUs (Intel Xeon).", "BoltzTraP2, band interpolation and Boltzmann transport (4 atoms, 4 bands, 315 irreducible k-points): 18 s on 4 vCPUs (AMD EPYC).", "BoltzTraP2, band interpolation and search for valleys (4 atoms, 4 bands, 315 irreducible k-points): 16 s on 4 vCPUs (AMD EPYC).", "Together these used 33 vCPU-minutes."]}}